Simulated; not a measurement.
{"property": "adsorption energy", "adsorbate": "SiH2", "adsorbate_name": "silylene", "adsorbate_formula": "H2Si", "surface": "amorphous SiO₂ with 4.1 OH per nm²", "series": ["Adsorption of SiHx on amorphous SiO₂ with 4.1 OH per nm², changing the number of H", "Adsorption of SiH2 on hydroxylated amorphous oxides, changing the oxide", "Adsorption of SiH2 on hydroxylated SiO₂, changing its form and face", "Adsorption of SiH2 on the metals, nitrides and oxides that meet in selective deposition, changing the surface"], "definition": "The energy of the slab with one adsorbate, less those of the relaxed clean slab and the free adsorbate, so that a negative one means binding. It has no zero-point, thermal or spin–orbit term.", "method": "Plane-wave PAW DFT, with a dipole correction and Gaussian smearing of 0.01 eV, extrapolated to none. r²SCAN+rVV10 relaxed the slabs at a cutoff of 570 eV with the Γ point. rev-vdW-DF2, RPBE-D3, HSE06-D3 and ωB97M-V are self-consistent single points on those structures, at 510 eV (570 for ωB97M-V). D3 is the dftd3 library's, with zero damping for RPBE and Becke–Johnson damping for HSE06. The free adsorbate is in a box, at Γ. The DFT code's cutoffs are the middle of a smooth edge, and its single points have its search for lower electronic states. The slab's runs have no spin, and that with the adsorbate was tested for a magnetic state.", "slab": "The slab was cut from a glass that the learned potential PET-MAD-S 1.6 quenched from the melt, and that r²SCAN+rVV10 relaxed to zero stress. Its lower part is held, and the cut bonds there are capped with H or OH. That potential chose which silanols to condense, and annealed the top, and r²SCAN+rVV10 then chose among several forms. Its cell has 60 O, 29 Si and 12 H, and one adsorbate on one side, which is 0.69 per nm².", "search": "The learned potential PET-MAD with D3 proposed poses from 80 starts and 24 further moves, and a second search proposed other sites for a product. DFT took a few steps in 12 trials, and went on to relax 4. The search was for the whole molecule, and didn't look for its reactions, whose products may lie much lower. Starts were put in contact, so a barrier may lie between the gas and a structure here.", "known_errors": "Against 14 measured energies of small molecules on hydroxylated silica, r²SCAN+rVV10 failed our check. It missed them by 0.51 eV on average (95% of their mean), mostly binding too strongly, and changes between like cases by 0.30 eV (326%). The other methods' errors in the energies were 83% in rev-vdW-DF2, 78% in RPBE-D3, 101% in HSE06-D3 and 93% in ωB97M-V. All but one of those cases set a powder against the best site of a small patch of glass, which has deep hollows and strained Si. They leave out additions across a Si–O bond, by a rule made after the first results. On quartz, the one crystal, r²SCAN+rVV10's error was 5%. None of those adsorbates had Si. In 76 adsorptions of molecules on silicon and, less often, its oxide and nitride, mostly weak ones, the mean differences from our values corrected to CCSD(T) were 8% (0.05 eV) for r²SCAN+rVV10, 10% for rev-vdW-DF2, 12% for ωB97M-V, 15% for RPBE-D3 and 17% for HSE06-D3. In 70 random cases, two searches that were at least as thorough as this one differed by over 0.05 eV in five (by up to 1.2 eV, or about 50%), and in a sixth only one of them found a minimum with the molecule whole. So a lower structure is missed in a few per cent or more. In 25 cases, 1.3 to 2 times the area moved the energy by 0.02 eV on average (1%), and 0.19 at most. In 27 cases on nine crystalline faces, a slab half as thick again moved it by 0.01 eV on average (1%) and 0.08 at most, but on rutile TiO₂(110) the thickness moved it by up to 0.3 eV (12%). ", "notes": ["This is one patch of 1.5 nm² of one glass, whose sites differ from each other and from other patches'. It has strained small rings, and hollows about 5 Å deep.", "The energies here count from a higher, metastable form."], "adsorption_energy_eV": {"r²SCAN+rVV10": -1.31, "rev-vdW-DF2": -1.18, "RPBE-D3": -1.07, "HSE06-D3": -1.35, "ωB97M-V": -1.13}, "agreement": "The 5 functionals agree on the sign. They span 0.28 eV, or 21% of r²SCAN+rVV10's value.", "lower_product_from_another_start": {"about": "So in r²SCAN+rVV10 the whole adsorbate is at best metastable. The barrier to this wasn't calculated and may be high, and other products may lie lower.", "binding": "Its Si is bonded to 1 O and 1 Si of the surface. It has gone into one of the slab's bonds. Within the slab 1 Si–O bond opened.", "energy_from_the_same_zero_eV": {"r²SCAN+rVV10": -3.19, "rev-vdW-DF2": -2.93, "RPBE-D3": -2.92, "HSE06-D3": -3.23, "ωB97M-V": -2.88}}, "in_r²SCAN+rVV10": {"geometry": {"about": "A bond here is a distance within 0.4 Å of the sum of two covalent radii, or 0.3 Å with H.", "binding": "Its Si is bonded to 1 O of the surface.", "bonds_to_the_surface": {"adsorbate Si (which had bonds to 2 H) to surface O (which had bonds to 1 H and 1 Si)": {"ang": [1.99], "bond_index_ICOBI": [0.43]}}, "height_of_its_lowest_Si_over_the_outermost_O_ang": -0.25, "its_most_changed_bonds_free_and_adsorbed_ang": {"Si–H": [[1.523, 1.509], [1.523, 1.511]]}, "angles_free_and_adsorbed_deg": {"at its bonded Si": [[90.8], [96.7]]}, "largest_move_in_the_slab_but_for_H_ang": {"Si": 0.08}, "shortest_distance_to_its_periodic_images_ang": 11.1}, "parts_of_the_energy_eV": {"straining_the_slab": 0.25, "straining_the_adsorbate": 0.02, "joining_the_two_in_those_shapes": -1.58}, "rVV10's_term_within_the_whole_eV": -0.16, "bader_charges_e": {"net_on_the_adsorbate's_atoms": 0.13, "at_its_closest_bonds_before_and_after": {"adsorbate Si (which had bonds to 2 H)": [1.39, 1.53], "surface O (which had bonds to 1 H and 1 Si)": [-1.44, -1.49]}}, "dipole_of_the_free_adsorbate_debye": 0.19, "shift_of_the_vacuum_level_on_adsorption_eV": 0.31, "vibrations": {"about": "Harmonic and unscaled. The slab is fixed but for atoms bonded to the adsorbate (unless 6.5 or more times as heavy as their partner), so some modes are partly the slab's. The zero-point change is with all of it fixed. The adsorbed list has only modes with over 12% of their kinetic energy on the adsorbate, so it may lack the Si–O stretching against the surface, in which mostly the slab's lighter atom moves. Modes against the surface are rough, and those under 100 cm⁻¹ aren't listed.", "free_per_cm": [2041, 2038, 1010], "adsorbed_per_cm": [2084, 2076, 971, 807, 718, 613, 265, 243, 193, 144], "change_of_zero_point_energy_on_adsorption_eV": 0.14}, "other_relaxed_structures": [{"binding": "Its Si is bonded to 1 O of the surface.", "closest_bonds": ["adsorbate Si (which had bonds to 2 H) to surface O (which had bonds to 1 H and 1 Si), 1.98 Å"], "energy_from_the_same_zero_eV": -1.28}], "structure": {"about": "In Å, from the slab's nearest atom, with z along the outward normal.", "cell_ang": [[12.048, 0.0, 0.0], [-0.184, 12.041, 0.0], [0.0, 0.0, 28.0]], "adsorbate": ["Si 1.35 1.44 0.21", "H 2.35 0.70 -0.64", "H 1.74 0.82 1.53"], "nearest_atoms_of_the_slab": ["O 0.00 0.00 0.00", "H 0.39 3.50 0.07", "H 0.17 -0.72 0.61", "O 2.72 0.95 -3.52", "O 3.73 -1.40 -2.46", "O -0.56 0.87 -2.34", "O -0.18 4.33 0.12", "Si 2.79 -0.68 -3.58", "Si -1.01 -0.27 -1.32", "O 1.29 -1.22 -3.34", "O 2.49 3.61 -3.09", "Si 2.09 2.35 -4.05"]}}, "orbital_levels_from_the_vacuum_eV": {"about": "A thin slab's edges differ from a thick crystal's, and may be those of either face. An empty level within 1.2 eV of the vacuum is left out.", "r²SCAN+rVV10": {"clean_slab_over_the_whole_zone": {"highest_filled": -8.15, "lowest_empty": -1.94}, "free_adsorbate": {"highest_filled": -6.02, "lowest_empty": -3.78}, "with_the_adsorbate_on_the_mesh": {"highest_filled": -5.93, "lowest_empty": -2.34, "shares_of_those_on_the_adsorbate": [0.68, 0.25]}}, "HSE06": {"clean_slab_over_the_whole_zone": {"highest_filled": -9.09, "lowest_empty": -1.75}, "free_adsorbate": {"highest_filled": -6.49, "lowest_empty": -3.48}, "with_the_adsorbate_on_the_mesh": {"highest_filled": -6.38, "lowest_empty": -2.12, "shares_of_those_on_the_adsorbate": [0.69, 0.23]}}}, "runs_below": "They are those on the slab with its adsorbate, and any that ran out of memory. The references' had like inputs, and are left out with their warnings. The first steps were stopped after six on purpose, which the DFT code can call a failure.", "run_times": ["search for poses with the learned potential PET-MAD-S 1.6.0 and D3 (104 atoms): 586 s on 16 vCPUs (Intel Xeon).", "r²SCAN+rVV10 first steps from several poses in the DFT code, 4 runs (104 atoms): 81 to 273 s each on 8 vCPUs (AMD EPYC).", "r²SCAN+rVV10 relaxation, 4 runs (104 atoms): 64 to 108 s each on 8 vCPUs (AMD EPYC).", "relaxations with a learned potential, and not DFT (104 atoms): 28 s on one shared H100.", "r²SCAN+rVV10 forces at displaced structures, for vibrations, in the DFT code (104 atoms): 519 s on 8 vCPUs (AMD EPYC).", "r²SCAN+rVV10 single point, 3 runs (104 atoms): 69 to 166 s each on 8 vCPUs (AMD EPYC).", "rev-vdW-DF2 and RPBE single points, 2 runs (104 atoms): 23 to 85 s each on 8 vCPUs (AMD EPYC).", "HSE06 single point, 2 runs (104 atoms): 10 to 13 s each on one H200.", "ωB97M-V single point, 2 runs (104 atoms): 16 s each on one H200."]}